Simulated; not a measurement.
{"fragment": "H", "formula": "H", "covered_by": "(EtCp)*, 3 in the cell, or 1.6 a nm²", "abbreviations": {"EtCp": "ethylcyclopentadienyl, C7H9"}, "face": "Ir(211)", "about": "Part of a network of reactions for the thermal atomic layer deposition of Ir on itself. The slab was cut from the crystal at rev-vdW-DF2's lattice (a = 3.859 Å), and is 8.5 Å thick, with its lowest 50% of atoms held. It has (111) terraces three atoms wide, between (100) steps. In rev-vdW-DF2's tests of this slab with Cl, CO and an adatom, a finer k-mesh than the energies' moved an energy of adsorption by up to 0.008 eV (0.4%), a wider cell (where the site was the same) by 0.009 eV (0.5%), and more held layers by 0.02 eV (1.2%), where the percentages are of those energies' mean size.", "method": "Plane-wave PAW DFT in our DFT code. rev-vdW-DF2 made the structures and vibrations, from starts that learned potentials proposed, and r²SCAN+rVV10, optB88-vdW and RPBE are single points on those structures. optB88-vdW is close kin to rev-vdW-DF2, so their agreement shows little. RPBE has no dispersion, so it binds large fragments too weakly, to the slab and to each other. A star marks what is adsorbed. Energies are electronic, with no zero-point energy unless they say so. PET-MAD ran with D3 dispersion. The slab is Ir120, with its lowest 60 atoms held, in a cell of 1.82 nm² by 25 Å, with a dipole correction. Its k-mesh is 2×2 shifted for structures and 2×2 shifted for energies, which are extrapolated from a Gaussian smearing of 0.2 eV. Each energy had a search for lower electronic states. rev-vdW-DF2's also tested for a magnet, and the other methods have spin only where it found one. In a bond or a structure the slab's atoms are marked (s) and the layer's (l), and z is from the slab's highest atom under the layer alone. Atoms count as bonded within 1.22 times the sum of their covalent radii plus 0.1 Å, and hollows of different stacking aren't told apart. Wavenumbers are with the slab held still, so by the reduced mass the stretch of a bond to one of its atoms is too low, by up to about half where that atom is much the lighter. The layer is held still too, so the stretch of a heavy atom's bond to one of its light atoms can be several times too low. The layer's copies are spectators, and whatever the equation names is added to them. Every structure has that same count, which stay whole on the slab but are arranged anew, and its energy is taken against the layer alone, as its own search arranged it, which needn't be the lowest way. What is added can squeeze the spectators into the rest of a small cell, which can cost more than on a wide face at this coverage. Only a metal atom that is added, bare or in a complex, may bond to spectators, and not if one of its ligands is their like. Any other bond to one counts as another species, and so as another step. Whether such a layer would form, or last at a process's temperature, isn't tested here.", "the_layer_alone_in_rev-vdW-DF2": {"copies_by_their_bonds": {"C to 1 Ir (×5)": 2, "C to 1 Ir (×4)": 1}}, "known_errors": ["Against 9 binding energies of H, O and small molecules on Ru, Rh and Ir, derived from measurements, the mean absolute error was 0.33 eV (29% of the mean size) in rev-vdW-DF2, 0.49 (43%) in r²SCAN+rVV10, 0.33 (29%) in optB88-vdW and 0.29 (25%) in RPBE. In rev-vdW-DF2, all of them were too strong. RPBE's error is mostly that of NH₃ and two alkanes, which it binds too weakly or not at all. In rev-vdW-DF2, 7 differences between them of over 0.2 eV (0.61 on average) were 25% off, and 100% had the right sign. So rev-vdW-DF2 missed our pass mark (0.2 eV and 25%, with differences under 50% off and 85% right in sign). Trends between faces are barely tested. No measured case had a halogen, a precursor or a large ligand, or was on Mo or a compound.", "That check is of clean faces. Among spectators only two values were checked, water's binding among O on Ru and CO's barrier to burning among O on Rh (with 0.44 of a layer, against the measured 0.5), and the mean absolute error was 0.18 eV (20% of the mean size) in rev-vdW-DF2, 0.33 (37%) in r²SCAN+rVV10, 0.18 (21%) in optB88-vdW and 0.27 (30%) in RPBE. These are too few for a pass.", "A lower arrangement may exist. A fragment that is no step's reactant has seldom had such a start.", "Of 161 random states and tops on covered faces, a search twice as long from another seed found one lower by over 0.1 eV for 29 (18%), by 1.12 eV at most, and only a higher one for 25. It found one for 1 of the 2 that had none.", "In 14 random cases with no spin in the narrower cells, VASP's r²SCAN+rVV10 gave the saddles' heights over their two ends within 0.008 eV of this program's on average (1.0% of their mean size), and 0.04 eV at worst."], "search": "The learned potential PET-MAD relaxed 66 starts, and then 32 changes to the lowest. Some were set aside, as a spectator broke up (3 starts); it bonded to a spectator (3 starts). Another learned potential relaxed the lowest again. DFT relaxed 4 of the proposed structures.", "reaction": "0.5 H2(g) → H*", "its_energy_eV": {"covered": {"rev-vdW-DF2": -0.77, "r²SCAN+rVV10": -0.92, "optB88-vdW": -0.72, "RPBE": -0.64, "range": "0.28 eV, 37% of their mean size (0.20 eV without RPBE)", "signs": "agree"}, "clean": {"rev-vdW-DF2": -0.77, "r²SCAN+rVV10": -0.91, "optB88-vdW": -0.71, "RPBE": -0.65}}, "rise_from_the_clean_face_eV": {"rev-vdW-DF2": 0.0, "r²SCAN+rVV10": 0.0, "optB88-vdW": 0.0, "RPBE": 0.01, "range": "0.01 eV, of values near zero (0.00 eV without RPBE)", "signs": "too near zero to tell"}, "in_rev-vdW-DF2": {"bonded": "H to 2 Ir", "bonded_on_the_clean_face": "H to 2 Ir", "bonds_to_the_slab_Å": {"H1–Ir(s)": [1.79, 1.81]}, "bader_charge_e": -0.18, "work_function_eV": {"the_layer_alone": 4.12, "with_it": 4.13}, "wavenumbers_cm-1": "435 912 1378", "to_the_nearest_spectators_Å": ["H1–H(l) 3.24", "H1–H(l) 4.02", "H1–H(l) 4.22"], "structure_Å": "H1 0.00 0.00 1.00; Ir(s) -0.76 1.24 -0.08; Ir(s) -0.22 -1.41 -0.08; H(l) -2.39 -1.41 2.67; H(l) -1.11 -3.67 2.22; H(l) 2.54 3.26 1.86"}, "notes": ["Some of the clean face's values are from a cell of another width."], "run_times": ["a search for a fragment's layers with the learned potential PET-MAD (280 atoms): 9,107 s on 16 vCPUs (Intel Xeon).", "anneals by molecular dynamics, and relaxations with a learned potential, and not DFT (168 atoms): 125 s on one shared H100.", "relaxations with a learned potential, and not DFT, 2 runs (168 to 169 atoms): 2 to 3 s each on one shared H100.", "rev-vdW-DF2 relaxation of a slab in our DFT code, 8 runs (168 to 169 atoms): 477 to 1,137 s each on 16 vCPUs (AMD EPYC, Intel Xeon).", "rev-vdW-DF2 single point on a slab in our DFT code, with a search for lower electronic states, 4 runs (168 to 169 atoms): 85 to 558 s each on 16 vCPUs (AMD EPYC, Intel Xeon).", "a search for a fragment's poses with the learned potential PET-MAD (121 atoms): 80 s on 16 vCPUs (Intel Xeon).", "a search for a fragment's poses among spectators with the learned potential PET-MAD (169 atoms): 494 s on 16 vCPUs (AMD EPYC).", "r²SCAN+rVV10 single point on a slab in our DFT code, with a search for lower electronic states, 2 runs (168 to 169 atoms): 542 to 577 s each on 16 vCPUs (Intel Xeon).", "optB88-vdW single point on a slab in our DFT code, with a search for lower electronic states, 2 runs (168 to 169 atoms): 125 to 319 s each on 16 vCPUs (AMD EPYC, Intel Xeon).", "RPBE single point on a slab in our DFT code, with a search for lower electronic states, 2 runs (168 to 169 atoms): 91 to 143 s each on 16 vCPUs (Intel Xeon).", "rev-vdW-DF2 force constants of an adsorbate by finite differences in our DFT code (169 atoms): 241 s on 16 vCPUs (AMD EPYC)."]}